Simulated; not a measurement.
{"formula": "Sr2Au2In", "space_group": "C2/c", "property": "optical response and colour of a metal", "method": {"name": "r²SCAN", "program": "dft", "known_error": "In our tests on 21 metals, its reflectance near 633 nm missed the measured one by 4 percentage points in the median, but by 19 to 28 in copper, TiN and AuAl₂, and in an earlier test by 38 in VN."}, "notes": ["The spectrum is that of independent particles, without local fields or spin–orbit coupling. The free electrons' damping isn't calculated, but taken as 0.1 eV. The transitions between bands are smeared by 0.1 eV, and their lifetimes, which would smooth peaks and dips, are left out.", "A reflectance is a flat surface's at normal incidence, and the colour is that of its mirror reflection in daylight. They and ε are means over polarisations. The film is free-standing and has that mean ε, and the sunlight is AM1.5G. The sphere is far smaller than the wavelength, and a value for a range is a mean over photon energy.", "r²SCAN puts the filled d bands of Au too high, so any transitions from them begin too low, in a true metal by some tenths of an eV.", "The lowest plasmon is taken as the first energy at which ε₁ rises through zero with an ε₂ under 2, or under 5 if that zero is sharp. The strongest peak of energy loss can lie far higher. Over 8 eV ε₁ often grazes zero, so the plasmon can be many eV wide, and another zero could have counted. Its energy hasn't been tested against measurement."], "structure": {"cell": {"a": 10.987, "b": 6.091, "c": 8.514, "beta": 104.29}, "sites": [["Sr", "8f", 0.1492, 0.1443, 0.1488], ["Au", "8f", 0.1367, 0.3624, 0.4943], ["In", "4e", 0, 0.652, 0.25]], "relaxed_in": "r²SCAN", "starting_structure": "a calculated one from the Alexandria database"}, "values": {"unscreened_plasma_energy_of_free_electrons_eV": 3.32, "least_unscreened_plasma_energy_over_polarisations_eV": 3.06, "polarisation_of_plasmon_and_onset": "in the direction in which the crystal conducts best", "lowest_plasmon_eV": 8.78, "interband_onset_eV": null, "reflectance_percent": {"450 nm": 58, "550 nm": 62, "633 nm": 69, "650 nm": 69}, "permittivity_at_633_nm": {"ε1": -11, "ε2": 11}, "interband_ε2": {"0.5 eV": 75, "0.75 eV": 58, "1 eV": 38, "1.25 eV": 26, "1.5 eV": 21, "2 eV": 10, "3 eV": 4.4, "5 eV": 5.1}, "plasmonic_quality_−ε1/ε2_at_633_nm": 0.98, "colour_CIELAB": {"L*": 84, "a*": 2, "b*": 5, "C*": 5}, "sunlight_absorbed_by_an_opaque_piece_percent": 34, "daylight_through_a_10_nm_film_percent": 40, "width_of_hyperbolic_range_eV": 0.0, "absorption_of_a_small_sphere_in_water_um2_per_um3": {"400 to 700 nm": 34, "700 to 1350 nm": 5.3}, "mean_interband_ε2_from_800_to_2500_nm": 41}, "ground_state": {"method": "r²SCAN", "program": "dft", "energy_above_hull_meV_per_atom": 29, "magnetic_order": "none"}, "notes_on_the_results": {"notes": ["The free electrons' plasma energy is 3.32 eV (3.8 at 18° from c, 3.1 along b and 3.1 at 32° from a). The plasmon is given for light polarised in the direction in which the crystal conducts best. That polarisation's ε₁ first rises through zero at 3.59 eV, but with an ε₂ of 2.7 that is too damped to count as a plasmon. With such a loss a zero counts only if its width is under a fifth of its energy, and this one's width is 0.85 eV. The lowest zero that is sharp, or has little loss, is the plasmon at 8.78 eV.", "Up to 8 eV, the mean ε₂ of the transitions between bands has a local peak of 6.1 at 5.8 eV. For light polarised in the direction in which the crystal conducts best, the ε₂ of the transitions between bands is already over 1 at 0.3 eV, the lowest energy that is looked at, so no onset is given. A clear window, in which it stays under 1 just above the plasmon, is looked for only where the plasmon lies under 5 eV.", "At 633 nm, by axis, ε is −16 + 11i at 34° from c, −9.8 + 11i at 49° from a and −7.0 + 12i along b. Depending on the polarisation, the reflectance runs from 60 to 76%, a contrast of 16 points.", "Between 0.5 and 5 eV, a small sphere of it in water absorbs with its most prominent peak at 3.28 eV, where its cross-section for each volume is 87 μm² per μm³ and ε is −3.9 + 3.0i for the polarisation that absorbs most. The sphere's plasmon needs ε₁ near −3.5 and a small ε₂.", "From 3.45 eV to 5.77 eV, ε₁ is negative for one polarisation and positive for another. But to count as hyperbolic it has to be larger in size than ε₂ in both, and no such range is 0.05 eV wide. Within that stretch it comes nearest at 3.70 eV, where ε is −1.3 + 2.7i along a and 1.5 + 3.1i perpendicular to the ab plane."]}, "run_times": {"this_property": ["r²SCAN single point with independent-particle optics (10 atoms, 200 k-points, 100-point k-mesh for the optics, 168 bands, k·p interpolation between the k-points): 1.9 min on 4 vCPUs (AMD EPYC)."]}}